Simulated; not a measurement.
{"subject": "A step of wet etching: the Ga–O bond of Ga(OH)₂(H₂O)–OZn(OH)(H₂O)₂, attacked in water by H₃PO₄, with 3 further water molecules", "context": "The cluster is a free molecule that stands for one site of an oxide of In, Ga, Zn or Sn, such as IGZO or ITO, with no lattice to hold it. A metal starts with at most four neighbours here, fewer than it has in many solids, and so may react far more easily than its film. Its levels include its uptake of water, which is taken to be fast, so they aren't like for like with a nonmetal's. It can take up only the case's own few waters, which it shares with any second metal, so it may still have too few. The etchant is met in hot phosphoric acid. Clusters and etchants are crossed systematically, so this needn't be a workable etch, and one step's rate isn't a film's etch rate.", "cluster_smiles": "[OH][Zn](<-[OH2])(<-[OH2])[O:2][Ga:1]([OH])([OH])<-[OH2]", "etchant_smiles": "[OH:3]P(O)(O)=O", "numbered_atoms": "1 is the centre, 2 leaves it, and 3 or an atom like it attacks. Protons on N, O, S and halogens are free to move, so the names are of the starting forms.", "total_charge": 0, "method": {"search": "A learned potential (OrbMol-v2), with a correction for the solvent that we fitted to DFT, searched at random for the complexes, intermediates and saddles, with protons passing directly or by way of the other molecules. It kept only paths on which the named etchant breaks the named bond, though a water may bind the centre too, and which leave the cluster's other bonds whole. So an attack by another of the molecules, on another bond or on a capping group may be faster. It also left out structures with a further bridge to a metal, which can be much lower. Most of that search ran on a quicker network that we taught to copy the potential, which then refined the lowest. A second search tried more of the waters on each metal, and other ways of sharing them and their protons, at the minima and saddles of the likelier paths, and a third did so again at those that then seemed to decide the barrier. DFT converged those that seemed clearly lower, and ωB97M-V chose among them. B3LYP-D4 binds each of a metal's ligands about 10 kJ/mol more weakly than ωB97M-V. That, and its liking for H₃O⁺, were then allowed for in choosing those forms, the paths and the side wells. All structures are closed shells, so no path by way of radicals, or of the solid's own electrons and holes, was searched.", "structures_and_vibrations": "B3LYP-D4 in PySCF, in a C-PCM continuum of water with SMD's radii (but at least 2 Å for metals), then converged the lowest candidates, followed each saddle downhill to both its ends by relaxations in short steps, and gave the vibrations, by differences of its forces. Its basis is def2-SVP on H to F, and def2-TZVP on heavier atoms without the main groups' f functions, with diffuse functions on N, chalcogens and halogens. Every structure, vibration and energy here is from DFT or beyond. ", "energies": "Final energies are single points by PySCF, in the def2-TZVPD basis with density fitting, in SMD's continuum of water at 25 °C, with SMD18's radii for Br and I and at least 2 Å for each metal. Elements past Kr have def2's scalar-relativistic core potentials, and there is no other relativity, no spin–orbit coupling and no counterpoise correction. The second continuum is C-PCM, with 1.2 times the van der Waals radii (1.32 Å for H, and at least 2.4 Å for metals) and no surface tensions. The values in a vacuum are on the same structures. There most ions with two or more negative charges don't bind their last electrons, which only the basis holds in. CCSD(T) is a composite estimate of its basis limit in a vacuum, with ωB97M-V's solvation energy added: Hartree–Fock in quadruple zeta, MP2's correlation extrapolated from triple and quadruple zeta (both by PySCF), and Psi4's DLPNO-CCSD(T) less its local MP2 in triple zeta, with its normal cut-offs, but for a tight one on pairs and looser ones on triples. The bases are jun-cc-pV(n+d)Z for H, B to F and Al to Cl, cc-pwCVnZ for the d block, and aug-cc-pwCVnZ less its highest diffuse shell for the heavier p block, with core potentials from Cu on. The d block's outer cores and the heavier p block's d shells are correlated, and other cores are frozen. On 14 small reactions of ours, the local approximation was 0.014 eV (0.6% of their mean size) from canonical CCSD(T) on average, and at most 0.04 eV (3%), and bound every complex a little too weakly.", "charges_and_bond_orders": "Charges, Wiberg's bond orders (both in intrinsic atomic orbitals) and frontier levels are ωB97M-V's in SMD. Atoms are numbered by their lines in that point's own structure, and angles are in degrees.", "free_energies": "A free energy adds to each method's energy the zero-point and thermal terms of a rigid rotor and harmonic oscillator, with Grimme's free-rotor entropy for soft modes, at 1 mol/L. Each state is the lowest arrangement that was found for it, with no symmetry number or entropy of conformers, so values are for one bond. Changes of conformer and of hydrogen bonds, the moves of protons away from an intermediate's centre or within the reactants' and products' complexes, and a metal's uptake of water are all taken to be fast.", "barriers_and_rates": "The barrier is the largest rise in free energy along the path, from the separate reactants, their complex, or any intermediate that is reached before that rise's top. B3LYP-D4, with estimated thermal terms, judges which minima off the path are so reached. But where such a minimum seemed deep enough to raise the barrier, and its way in lay within about 30 kJ/mol of that top, ωB97M-V at 25 °C settles it for all methods. Every method's barrier is along the path that is lowest by ωB97M-V, which needn't be its own lowest. Rates are Eyring's, with no tunnelling or recrossing. The continuum is that of pure water at 25 °C at every temperature, which is a rough stand-in for a hot or concentrated bath, and its own entropy is counted in the energy. Bringing molecules together costs a gas's entropy here, so a barrier from the separate reactants probably grows too fast with temperature, by roughly 15 kJ/mol in 100 K, and these rates give no reliable activation energy."}, "known_errors": "These calculations missed their check against measurements, in every method. On 31 measured rates of molecules in water, ωB97M-V's barriers are 13 kJ/mol (17%) off on average, which is over a hundredfold in rate. It orders 49 of 53 clearly different pairs of molecules' rates rightly, but its differences are about as far off as the measured ones are large. Against 19 etch rates of Si, Ge and their compounds, each taken as one site's barrier, it's 27 kJ/mol (30%) off, and orders only 16 of 21 clear pairs rightly, so it doesn't predict selectivities. Its 22 activation energies are 30 kJ/mol (51%) too low on average. No molecule tested an oxidation, fluoride's attack on Si, or any bond of Si or Ge but Si–O, and nothing tested HfO₂, ZrO₂, a low-k film or any III–V compound but AlN. For metals, ωB97M-V's barriers are 15 kJ/mol (29%) too low on average for eight exchanges on dissolved Al and Ga. Against nine etch rates of metals' oxides they are 44 (54%) too low, and order only 8 of 14 clear pairs rightly. In our own tests, three new searches in place of the one, with an earlier and less thorough way of following them up, moved 102 barriers by 4 kJ/mol (6%) on average, 13 of them by over 10, and by at most 26. Converging and vibrating the structures again in a triple-zeta basis on every atom moved 21 smaller cases' barriers by 1.2 kJ/mol (1.4%) on average, and by at most 4. The forces leave out the grid's response. Adding it, on a finer grid, moved 34 structures' free energies by 0.3 kJ/mol on average (0.4% of a typical barrier), and by at most 3.", "separate_reactants": {"about": "The zero of every level is the cluster alone at 1 mol/L, and the etchant together with its waters at 1 mol/L, each in the continuum. The cluster's form has OH(Ga) and OH(Ga)(Zn) in place of the named form's O(Ga)(Zn) and OH₂(Ga), since none was found that is clearly lower by ωB97M-V. Its metal has taken up no more water there, so the other levels include any that it then binds.", "cluster": {"centre": "Ga6", "centre's_charge": 1.37, "centre's_neighbours": [{"atoms": "Ga6–O5", "group": "OH(Zn), which leaves", "length_ang": 1.907, "bond_order": 0.54, "charge": -0.97, "hydrogen_bonds_accepted": 0}, {"atoms": "Ga6–O7", "group": "OH", "length_ang": 1.865, "bond_order": 0.61, "charge": -0.89, "hydrogen_bonds_accepted": 1, "angle_from_the_leaving_atom": 97}, {"atoms": "Ga6–O8", "group": "OH", "length_ang": 1.834, "bond_order": 0.72, "charge": -0.93, "hydrogen_bonds_accepted": 0, "angle_from_the_leaving_atom": 114}, {"atoms": "Ga6–O9", "group": "OH", "length_ang": 1.868, "bond_order": 0.61, "charge": -0.89, "hydrogen_bonds_accepted": 1, "angle_from_the_leaving_atom": 106}], "highest_filled_eV": -10.347, "lowest_empty_eV": 0.293}, "etchant_with_its_waters": {"molecules": "H₃PO₄ + 3 H₂O", "highest_filled_eV": -11.023, "imaginary_modes_counted_as_real_per_cm": ["14i"]}}, "mechanism": "direct: no adduct of the new group was found to lie on the path", "lowest_path_found": [{"point": "the reactants' complex", "molecules": "GaZnH₁₄O₉⁺ + H₂PO₄⁻ + H₂O", "free_energy_at_25_C_kJ_per_mol": {"ωB97M-V": -59.5, "PBE0-D3(BJ)": -53.8, "r²SCAN-D4": -65.2, "LC-ωPBE-D3(BJ)": -51.0, "ωB97M-V in C-PCM": -63.7}, "energy_without_thermal_terms_by_ωB97M-V_kJ_per_mol": -140.9, "centre": "Ga6", "centre's_charge": 1.35, "centre's_neighbours": [{"atoms": "Ga6–O5", "group": "OH(Zn), which leaves", "length_ang": 1.868, "bond_order": 0.59, "charge": -0.97, "hydrogen_bonds_accepted": 0}, {"atoms": "Ga6–O7", "group": "OH", "length_ang": 1.849, "bond_order": 0.67, "charge": -0.89, "hydrogen_bonds_accepted": 1, "angle_from_the_leaving_atom": 101}, {"atoms": "Ga6–O8", "group": "OH", "length_ang": 1.857, "bond_order": 0.65, "charge": -0.88, "hydrogen_bonds_accepted": 1, "angle_from_the_leaving_atom": 110}, {"atoms": "Ga6–O9", "group": "OH", "length_ang": 1.883, "bond_order": 0.56, "charge": -0.85, "hydrogen_bonds_accepted": 2, "angle_from_the_leaving_atom": 102}]}, {"point": "saddle 1", "what": "Between the two ends of its descents, Ga6–O14 forms, Ga6–O5 breaks and H25 moves from O13 to O5.", "unstable_mode_per_cm": "760i", "that_mode_mostly_changes": ["O13–H25", "O5–H25"], "free_energy_at_25_C_kJ_per_mol": {"ωB97M-V": -20.0, "PBE0-D3(BJ)": -9.5, "r²SCAN-D4": -30.3, "LC-ωPBE-D3(BJ)": -9.4, "ωB97M-V in C-PCM": -16.8}, "energy_without_thermal_terms_by_ωB97M-V_kJ_per_mol": -92.9, "centre": "Ga6", "centre's_charge": 1.27, "centre's_neighbours": [{"atoms": "Ga6–O5", "group": "OH₂(Zn), which leaves", "length_ang": 2.036, "bond_order": 0.38, "charge": -0.82, "hydrogen_bonds_accepted": 0}, {"atoms": "Ga6–O7", "group": "OH", "length_ang": 1.926, "bond_order": 0.55, "charge": -0.9, "hydrogen_bonds_accepted": 1, "angle_from_the_leaving_atom": 84}, {"atoms": "Ga6–O8", "group": "OH", "length_ang": 1.883, "bond_order": 0.6, "charge": -0.89, "hydrogen_bonds_accepted": 1, "angle_from_the_leaving_atom": 105}, {"atoms": "Ga6–O9", "group": "OH", "length_ang": 1.872, "bond_order": 0.66, "charge": -0.95, "hydrogen_bonds_accepted": 0, "angle_from_the_leaving_atom": 138}, {"atoms": "Ga6–O14", "group": "O(P)", "length_ang": 2.1, "bond_order": 0.36, "charge": -1.0, "hydrogen_bonds_accepted": 1, "angle_from_the_leaving_atom": 80}], "other_changing_bonds": [{"atoms": "O5–H25", "length_ang": 1.206, "bond_order": 0.42}, {"atoms": "O13–H25", "length_ang": 1.211, "bond_order": 0.42}]}, {"point": "the products' complex", "molecules": "GaH₄PO₇²⁻ + ZnH₁₂O₆²⁺ + H₂O", "free_energy_at_25_C_kJ_per_mol": {"ωB97M-V": -67.9, "PBE0-D3(BJ)": -61.9, "r²SCAN-D4": -72.1, "LC-ωPBE-D3(BJ)": -60.1, "ωB97M-V in C-PCM": -73.6}, "energy_without_thermal_terms_by_ωB97M-V_kJ_per_mol": -141.5, "centre": "Ga6", "centre's_charge": 1.36, "centre's_neighbours": [{"atoms": "Ga6–O5", "group": "OH₂(Zn), which leaves", "length_ang": 3.572, "bond_order": 0, "charge": -0.86, "hydrogen_bonds_accepted": 0}, {"atoms": "Ga6–O7", "group": "OH", "length_ang": 1.872, "bond_order": 0.58, "charge": -0.86, "hydrogen_bonds_accepted": 2}, {"atoms": "Ga6–O8", "group": "OH", "length_ang": 1.857, "bond_order": 0.63, "charge": -0.89, "hydrogen_bonds_accepted": 1}, {"atoms": "Ga6–O14", "group": "O(P)", "length_ang": 1.878, "bond_order": 0.56, "charge": -0.99, "hydrogen_bonds_accepted": 0}, {"atoms": "Ga6–O16", "group": "OH", "length_ang": 1.842, "bond_order": 0.7, "charge": -0.94, "hydrogen_bonds_accepted": 0}], "imaginary_modes_counted_as_real_per_cm": ["55i"]}], "barrier": {"at_25_C_kJ_per_mol": {"ωB97M-V": 39.5, "PBE0-D3(BJ)": 44.3, "r²SCAN-D4": 35.0, "LC-ωPBE-D3(BJ)": 41.6, "ωB97M-V in C-PCM": 46.9}, "range_over_the_methods_kJ_per_mol": 11.9, "that_range_as_percent_of_ωB97M-V's_barrier": 30, "by_ωB97M-V_it_runs": "from the reactants' complex to saddle 1", "its_parts_by_ωB97M-V_kJ_per_mol": {"energy_in_a_vacuum": 94.3, "the_continuum": -46.2, "zero_point_energy": -10.1, "thermal_enthalpy": -0.5, "minus_T_times_entropy": 2.0}, "the_same_rise_by_the_structures'_B3LYP-D4_kJ_per_mol": 45.5}, "rates": [{"celsius": 25, "barrier_by_ωB97M-V_kJ_per_mol": 39.5, "log10_of_the_rate_per_second_with_1_mol_per_L_of_etchant": {"ωB97M-V": 5.9, "PBE0-D3(BJ)": 5.0, "r²SCAN-D4": 6.7, "LC-ωPBE-D3(BJ)": 5.5, "ωB97M-V in C-PCM": 4.6}}, {"celsius": 80, "barrier_by_ωB97M-V_kJ_per_mol": 39.9, "log10_of_the_rate_per_second_with_1_mol_per_L_of_etchant": {"ωB97M-V": 7.0, "PBE0-D3(BJ)": 6.3, "r²SCAN-D4": 7.6, "LC-ωPBE-D3(BJ)": 6.7, "ωB97M-V in C-PCM": 5.9}}, {"celsius": 160, "barrier_by_ωB97M-V_kJ_per_mol": 40.5, "log10_of_the_rate_per_second_with_1_mol_per_L_of_etchant": {"ωB97M-V": 8.1, "PBE0-D3(BJ)": 7.5, "r²SCAN-D4": 8.6, "LC-ωPBE-D3(BJ)": 7.8, "ωB97M-V in C-PCM": 7.2}}], "another_path": {"mechanism": "binding first: the metal takes a new group, beside its waters or in place of one, and the bond breaks afterwards", "points": ["the reactants' complex", {"point": "saddle 2", "what": "Between the two ends of its descents, Ga6–O14 forms and H25 moves from O13 to O5.", "unstable_mode_per_cm": "435i", "that_mode_mostly_changes": ["O13–H25", "O5–H25"], "free_energy_at_25_C_kJ_per_mol": {"ωB97M-V": -25.8, "PBE0-D3(BJ)": -18.0, "r²SCAN-D4": -39.6, "LC-ωPBE-D3(BJ)": -15.4, "ωB97M-V in C-PCM": -21.0}, "energy_without_thermal_terms_by_ωB97M-V_kJ_per_mol": -109.0, "note": "By ωB97M-V, with the thermal terms, it lies under a neighbouring minimum, and so is no barrier from that side.", "centre": "Ga6", "centre's_charge": 1.29, "centre's_neighbours": [{"atoms": "Ga6–O5", "group": "OH₂(Zn), which leaves", "length_ang": 2.012, "bond_order": 0.38, "charge": -0.77, "hydrogen_bonds_accepted": 0}, {"atoms": "Ga6–O7", "group": "OH", "length_ang": 1.922, "bond_order": 0.56, "charge": -0.9, "hydrogen_bonds_accepted": 1, "angle_from_the_leaving_atom": 87}, {"atoms": "Ga6–O8", "group": "OH", "length_ang": 1.882, "bond_order": 0.62, "charge": -0.88, "hydrogen_bonds_accepted": 1, "angle_from_the_leaving_atom": 119}, {"atoms": "Ga6–O9", "group": "OH", "length_ang": 1.872, "bond_order": 0.61, "charge": -0.9, "hydrogen_bonds_accepted": 1, "angle_from_the_leaving_atom": 113}, {"atoms": "Ga6–O14", "group": "O(P)", "length_ang": 2.11, "bond_order": 0.36, "charge": -0.99, "hydrogen_bonds_accepted": 1, "angle_from_the_leaving_atom": 80}], "other_changing_bonds": [{"atoms": "O5–H25", "length_ang": 1.145, "bond_order": 0.48}, {"atoms": "O13–H25", "length_ang": 1.282, "bond_order": 0.35}], "other_imaginary_modes_counted_as_real_per_cm": ["48i"]}, {"point": "intermediate 1", "what": "an intermediate with the bond whole, and a new group other than water on the metal", "molecules": "GaZnH₁₆PO₁₃ + H₂O", "free_energy_at_25_C_kJ_per_mol": {"ωB97M-V": -17.7, "PBE0-D3(BJ)": -6.7, "r²SCAN-D4": -26.2, "LC-ωPBE-D3(BJ)": -5.1, "ωB97M-V in C-PCM": -8.9}, "energy_without_thermal_terms_by_ωB97M-V_kJ_per_mol": -108.6, "centre": "Ga6", "centre's_charge": 1.29, "centre's_neighbours": [{"atoms": "Ga6–O5", "group": "OH₂(Zn), which leaves", "length_ang": 2.051, "bond_order": 0.35, "charge": -0.73, "hydrogen_bonds_accepted": 0}, {"atoms": "Ga6–O7", "group": "OH", "length_ang": 1.971, "bond_order": 0.48, "charge": -0.86, "hydrogen_bonds_accepted": 2, "angle_from_the_leaving_atom": 81}, {"atoms": "Ga6–O8", "group": "OH", "length_ang": 1.859, "bond_order": 0.68, "charge": -0.94, "hydrogen_bonds_accepted": 0, "angle_from_the_leaving_atom": 123}, {"atoms": "Ga6–O9", "group": "OH", "length_ang": 1.888, "bond_order": 0.58, "charge": -0.9, "hydrogen_bonds_accepted": 1, "angle_from_the_leaving_atom": 112}, {"atoms": "Ga6–O14", "group": "O(P)", "length_ang": 2.003, "bond_order": 0.46, "charge": -1.0, "hydrogen_bonds_accepted": 0, "angle_from_the_leaving_atom": 85}]}, {"point": "saddle 3", "what": "Between the two ends of its descents, H25 moves from O5 to O13.", "unstable_mode_per_cm": "684i", "that_mode_mostly_changes": ["O13–H25", "O5–H25"], "free_energy_at_25_C_kJ_per_mol": {"ωB97M-V": -23.7, "PBE0-D3(BJ)": -15.1, "r²SCAN-D4": -36.6, "LC-ωPBE-D3(BJ)": -12.6, "ωB97M-V in C-PCM": -23.8}, "energy_without_thermal_terms_by_ωB97M-V_kJ_per_mol": -103.6, "note": "By ωB97M-V, with the thermal terms, it lies under a neighbouring minimum, and so is no barrier from that side.", "centre": "Ga6", "centre's_charge": 1.28, "centre's_neighbours": [{"atoms": "Ga6–O5", "group": "OH₂(Zn), which leaves", "length_ang": 2.076, "bond_order": 0.35, "charge": -0.8, "hydrogen_bonds_accepted": 0}, {"atoms": "Ga6–O7", "group": "OH", "length_ang": 1.89, "bond_order": 0.6, "charge": -0.89, "hydrogen_bonds_accepted": 1, "angle_from_the_leaving_atom": 138}, {"atoms": "Ga6–O8", "group": "OH", "length_ang": 1.879, "bond_order": 0.61, "charge": -0.89, "hydrogen_bonds_accepted": 1, "angle_from_the_leaving_atom": 105}, {"atoms": "Ga6–O9", "group": "OH", "length_ang": 1.915, "bond_order": 0.57, "charge": -0.9, "hydrogen_bonds_accepted": 1, "angle_from_the_leaving_atom": 82}, {"atoms": "Ga6–O14", "group": "O(P)", "length_ang": 2.053, "bond_order": 0.4, "charge": -0.99, "hydrogen_bonds_accepted": 1, "angle_from_the_leaving_atom": 80}], "other_changing_bonds": [{"atoms": "O5–H25", "length_ang": 1.187, "bond_order": 0.43}, {"atoms": "O13–H25", "length_ang": 1.229, "bond_order": 0.4}]}, {"point": "intermediate 2", "what": "an intermediate with the bond whole, and a new group other than water on the metal", "molecules": "GaZnH₁₄PO₁₂ + 2 H₂O", "free_energy_at_25_C_kJ_per_mol": {"ωB97M-V": -75.2, "PBE0-D3(BJ)": -64.1, "r²SCAN-D4": -76.8, "LC-ωPBE-D3(BJ)": -65.4, "ωB97M-V in C-PCM": -82.1}, "energy_without_thermal_terms_by_ωB97M-V_kJ_per_mol": -152.4, "centre": "Ga6", "centre's_charge": 1.34, "centre's_neighbours": [{"atoms": "Ga6–O5", "group": "OH(Zn), which leaves", "length_ang": 1.868, "bond_order": 0.59, "charge": -0.96, "hydrogen_bonds_accepted": 0}, {"atoms": "Ga6–O7", "group": "OH", "length_ang": 1.863, "bond_order": 0.62, "charge": -0.89, "hydrogen_bonds_accepted": 2, "angle_from_the_leaving_atom": 100}, {"atoms": "Ga6–O9", "group": "OH", "length_ang": 1.836, "bond_order": 0.71, "charge": -0.93, "hydrogen_bonds_accepted": 0, "angle_from_the_leaving_atom": 117}, {"atoms": "Ga6–O14", "group": "O(P)", "length_ang": 1.884, "bond_order": 0.55, "charge": -0.98, "hydrogen_bonds_accepted": 0, "angle_from_the_leaving_atom": 107}]}, {"point": "saddle 4", "what": "Between the two ends of its descents, Ga6–O5 breaks and H25 moves from O13 to O5.", "unstable_mode_per_cm": "611i", "that_mode_mostly_changes": ["O13–H25", "O5–H25"], "free_energy_at_25_C_kJ_per_mol": {"ωB97M-V": -22.9, "PBE0-D3(BJ)": -14.8, "r²SCAN-D4": -35.5, "LC-ωPBE-D3(BJ)": -12.9, "ωB97M-V in C-PCM": -19.3}, "energy_without_thermal_terms_by_ωB97M-V_kJ_per_mol": -101.3, "centre": "Ga6", "centre's_charge": 1.3, "centre's_neighbours": [{"atoms": "Ga6–O5", "group": "OH₂(Zn), which leaves", "length_ang": 2.111, "bond_order": 0.34, "charge": -0.8, "hydrogen_bonds_accepted": 0}, {"atoms": "Ga6–O7", "group": "OH", "length_ang": 1.921, "bond_order": 0.54, "charge": -0.84, "hydrogen_bonds_accepted": 2, "angle_from_the_leaving_atom": 81}, {"atoms": "Ga6–O8", "group": "OH", "length_ang": 1.881, "bond_order": 0.65, "charge": -0.95, "hydrogen_bonds_accepted": 0, "angle_from_the_leaving_atom": 156}, {"atoms": "Ga6–O9", "group": "OH", "length_ang": 1.904, "bond_order": 0.53, "charge": -0.85, "hydrogen_bonds_accepted": 2, "angle_from_the_leaving_atom": 93}, {"atoms": "Ga6–O14", "group": "O(P)", "length_ang": 1.988, "bond_order": 0.47, "charge": -1.0, "hydrogen_bonds_accepted": 0, "angle_from_the_leaving_atom": 83}], "other_changing_bonds": [{"atoms": "O5–H25", "length_ang": 1.192, "bond_order": 0.43}, {"atoms": "O13–H25", "length_ang": 1.218, "bond_order": 0.41}]}, "the products' complex"], "barrier_at_25_C_kJ_per_mol": {"ωB97M-V": 52.4, "PBE0-D3(BJ)": 49.3, "r²SCAN-D4": 41.3, "LC-ωPBE-D3(BJ)": 52.6, "ωB97M-V in C-PCM": 62.8}}, "net_reaction": {"about": "That bond's reaction with the neutral reagent, between separate molecules in the continuum with no explicit water, each at 1 mol/L but for water, which is pure. The form of [OH][Zn](<-[OH2])(<-[OH2])[O][Ga]([OH])([OH])<-[OH2] that is used has OH(Ga) and OH(Ga)(Zn) in place of the named form's O(Ga)(Zn) and OH₂(Ga), since none was found that is clearly lower by ωB97M-V. Against eight measured equilibria, ωB97M-V's net reactions are 28 kJ/mol (109%) too favourable for the four in which HF replaces a borate's OH, and 6 (47%) off on average for the rest.", "smiles": "O=P(O)(O)O + [OH][Zn](<-[OH2])(<-[OH2])[O][Ga]([OH])([OH])<-[OH2] >> O=P(O)(O)[O][Ga]([OH])([OH])<-[OH2] + [OH][Zn]([OH])(<-[OH2])<-[OH2]", "free_energy_at_25_C_kJ_per_mol": {"ωB97M-V": 28.3, "PBE0-D3(BJ)": 31.7, "r²SCAN-D4": 33.7, "LC-ωPBE-D3(BJ)": 28.9, "CCSD(T)": 25.1, "ωB97M-V in C-PCM": 44.8}, "energy_without_thermal_terms_by_ωB97M-V_kJ_per_mol": 43.9}, "other_saddles_or_held_points": {"about": "These are the structures' own B3LYP-D4 energies, with no thermal terms, above the reactants' complex. None is on the paths above.", "list": [{"between": ["the reactants' complex", "intermediate 2"], "is_a_saddle": true, "energy_kJ_per_mol": 32.4, "changing_bonds_ang": ["Ga–O 2.59"]}, {"between": ["the products' complex", "intermediate 1"], "is_a_saddle": true, "energy_kJ_per_mol": 50.4, "changing_bonds_ang": ["O–Ga 2.51"]}]}, "starts_in_the_search": 10222, "doubts": ["Some of these results are doubtful; see the notes after them."], "series": ["Ga(OH)₂(H₂O) bound to a metal through O, in which what changes is the group that leaves", "Ga(OH)₂(H₂O)–OZn(OH)(H₂O)₂ with each etchant"], "structures_ang": {"the separate cluster": ["O -1.766 -0.683 -3.042", "Zn -0.853 -0.131 -1.487", "O -1.655 1.372 -0.321", "O 0.998 0.694 -1.856", "O -0.300 -1.306 0.049", "Ga 0.773 -0.483 1.394", "O -0.470 0.799 1.933", "O 1.454 -1.656 2.628", "O 2.139 0.405 0.481", "H -2.630 -1.054 -2.815", "H -1.282 1.260 0.613", "H -2.621 1.342 -0.241", "H 1.544 0.648 -1.005", "H 0.982 1.625 -2.127", "H -0.065 1.530 2.424", "H 0.753 -2.093 3.135", "H 0.032 -2.173 -0.229", "H 2.968 -0.097 0.465"], "the reactants' complex": ["O 2.146 -0.980 0.815", "Zn 1.045 0.879 0.966", "O 2.362 1.334 2.601", "O -0.327 -0.218 2.215", "O -0.154 0.629 -0.687", "Ga 0.437 -0.443 -2.097", "O 1.907 0.512 -2.686", "O -0.984 -0.843 -3.223", "O 0.811 -2.064 -1.215", "O -2.974 -1.758 -1.706", "P -2.692 -1.942 -0.143", "O -2.300 -0.593 0.447", "O -1.428 -2.919 -0.045", "O -3.865 -2.632 0.465", "O -2.647 2.001 1.265", "O -0.028 2.645 1.515", "O 2.436 1.835 -0.373", "H 1.736 -1.521 0.082", "H 2.715 0.550 3.053", "H 1.942 1.865 3.297", "H -1.106 -0.475 1.650", "H 0.063 -1.053 2.517", "H 2.580 -0.035 -3.118", "H -1.257 -0.087 -3.765", "H -0.578 -2.594 -0.475", "H 1.194 -2.756 -1.774", "H -2.228 -1.376 -2.267", "H -1.012 0.270 -0.360", "H 3.066 -0.835 0.545", "H -2.659 1.073 0.930", "H -3.117 2.518 0.594", "H -1.003 2.470 1.401", "H 0.172 3.392 0.930", "H 3.361 1.766 -0.092", "H 2.385 1.385 -1.262"], "saddle 1": ["O -1.079 2.062 0.388", "Zn -1.639 0.030 0.056", "O -3.681 0.582 0.314", "O -2.298 -1.951 -0.371", "O 0.417 -0.493 -0.261", "Ga 1.760 0.385 0.993", "O 1.199 -0.985 2.225", "O 3.445 -0.085 0.296", "O 1.774 1.721 2.304", "O 3.358 1.239 -1.958", "P 1.833 1.733 -1.906", "O 1.678 2.935 -2.773", "O 0.952 0.521 -2.373", "O 1.516 1.937 -0.401", "O 0.128 -3.223 -0.196", "O -1.369 -0.508 2.085", "O -1.767 0.536 -2.033", "H -1.040 2.293 1.329", "H -4.222 -0.071 0.788", "H -3.811 1.418 0.790", "H -1.522 -2.560 -0.355", "H -2.687 -2.042 -1.255", "H 1.549 -0.800 3.109", "H 3.580 -1.044 0.285", "H 0.689 -0.103 -1.370", "H 1.934 2.580 1.888", "H 3.543 0.649 -1.156", "H 0.473 -1.477 -0.225", "H -0.153 2.190 0.050", "H 0.466 -3.779 -0.915", "H 0.349 -3.695 0.623", "H -1.894 -1.282 2.340", "H -0.396 -0.761 2.234", "H -0.847 0.681 -2.362", "H -2.238 1.369 -2.189"], "the products' complex": ["O -1.066 1.153 -0.148", "Zn -1.375 -0.870 -0.611", "O -1.119 -0.575 -2.677", "O -1.914 -1.198 1.451", "O 0.543 -1.624 -0.319", "Ga 1.336 0.364 2.541", "O -0.480 0.809 2.444", "O 1.337 -1.466 2.222", "O -3.502 -0.467 -0.936", "O 3.804 2.104 -0.601", "P 2.408 1.330 -0.334", "O 1.281 2.151 -0.943", "O 2.598 -0.040 -0.930", "O 2.276 1.309 1.218", "O 0.489 1.414 -3.388", "O 2.116 0.776 4.158", "O -1.966 -2.927 -1.043", "H -0.225 1.536 -0.520", "H -0.516 0.175 -2.958", "H -0.785 -1.366 -3.128", "H -1.426 -0.515 1.991", "H -1.608 -2.058 1.777", "H -0.776 1.389 3.161", "H 0.778 -1.674 0.650", "H -1.399 -3.580 -0.602", "H -3.952 -0.186 -0.123", "H 3.793 3.033 -0.317", "H 2.228 -1.842 2.284", "H -0.920 1.195 0.833", "H 1.273 -1.048 -0.678", "H 0.012 2.156 -3.790", "H 2.459 1.682 4.168", "H -3.652 0.253 -1.570", "H -2.871 -3.146 -0.769", "H 0.823 1.753 -2.512"], "saddle 2": ["O -1.275 -0.387 1.966", "Zn -1.691 0.026 -0.058", "O -3.758 0.427 0.240", "O -1.853 0.619 -2.108", "O 0.452 -0.516 -0.596", "Ga 1.867 0.057 0.715", "O 1.985 -1.793 1.224", "O 3.626 0.315 0.098", "O 1.144 0.702 2.317", "O 3.214 1.872 -1.951", "P 1.650 2.136 -1.712", "O 1.297 3.497 -2.213", "O 0.869 0.991 -2.432", "O 1.434 1.916 -0.185", "O -1.168 2.024 0.352", "O -2.125 -2.011 -0.395", "O -0.365 -2.938 1.402", "H -1.059 -1.343 2.040", "H -4.240 -0.303 0.662", "H -3.929 1.202 0.801", "H -2.147 -0.083 -2.710", "H -0.951 0.876 -2.419", "H 2.532 -1.910 2.014", "H 4.109 -0.523 0.072", "H 0.652 0.088 -1.549", "H 1.066 1.667 2.292", "H 3.547 1.226 -1.247", "H 0.491 -1.467 -0.789", "H -0.419 0.075 2.209", "H -0.183 2.104 0.194", "H -1.580 2.644 -0.269", "H -1.974 -2.291 -1.312", "H -1.483 -2.529 0.162", "H -0.311 -3.802 1.835", "H 0.576 -2.567 1.353"], "intermediate 1": ["O 0.930 -0.872 -3.459", "Zn 0.155 -0.518 -1.518", "O 1.309 -1.986 -0.552", "O -1.304 -2.039 -1.778", "O -0.894 -0.133 0.541", "Ga 0.419 0.196 2.081", "O 0.593 -1.763 1.941", "O -0.089 0.181 3.869", "O 2.164 0.578 1.469", "O 0.303 3.340 -0.358", "P -0.805 2.996 0.808", "O -1.311 4.284 1.381", "O -1.828 2.152 0.036", "O -0.076 2.123 1.850", "O -1.192 0.941 -2.258", "O 1.560 0.950 -1.067", "O -1.643 -2.693 0.881", "H 1.849 -0.580 -3.580", "H 2.259 -1.818 -0.646", "H 1.125 -1.975 0.446", "H -2.141 -1.700 -2.134", "H 1.135 -2.144 2.647", "H -1.529 -2.432 -0.901", "H -0.319 1.078 4.151", "H -1.455 0.707 0.371", "H 2.715 -0.215 1.543", "H 0.972 3.981 -0.067", "H -1.470 -0.920 0.697", "H 0.917 -1.802 -3.737", "H -0.781 1.520 -2.919", "H -1.463 1.535 -1.503", "H 1.133 1.833 -0.999", "H 1.908 0.796 -0.134", "H -2.326 -3.048 1.467", "H -0.819 -2.555 1.430"], "saddle 3": ["O -0.811 -0.953 2.114", "Zn -1.630 -0.322 0.270", "O -3.407 0.389 1.210", "O -2.334 0.170 -1.700", "O 0.170 -1.070 -0.688", "Ga 1.937 -0.348 0.126", "O 2.480 0.898 1.440", "O 3.296 -0.911 -1.043", "O 1.617 -1.741 1.401", "O 2.646 0.518 -3.137", "P 1.254 1.113 -2.606", "O 0.958 2.384 -3.325", "O 0.171 0.005 -2.834", "O 1.422 1.243 -1.065", "O 0.315 1.475 2.861", "O -2.569 -2.230 0.057", "O -0.857 1.640 0.414", "H 1.199 1.294 2.419", "H -3.624 1.313 1.004", "H -4.209 -0.118 1.002", "H -1.545 0.272 -2.285", "H -2.795 1.023 -1.731", "H 2.718 1.736 1.016", "H 3.369 -1.875 -1.084", "H 0.148 -0.665 -1.804", "H 2.234 -1.667 2.143", "H 3.017 -0.125 -2.449", "H 0.160 -2.041 -0.680", "H -0.584 -0.147 2.626", "H -0.502 1.769 1.328", "H 0.093 -1.354 1.920", "H -2.614 -2.547 -0.860", "H -2.131 -2.941 0.554", "H -0.062 1.685 -0.172", "H 0.472 2.127 3.558"], "intermediate 2": ["O -1.735 0.338 2.659", "Zn -1.481 0.029 0.501", "O -0.695 2.182 -2.736", "O -0.372 1.870 0.577", "O 0.033 -1.247 1.068", "Ga 1.638 -0.546 1.720", "O 0.968 0.861 2.740", "O 0.920 -3.063 -0.811", "O 2.696 -1.663 2.721", "O 3.664 0.656 -1.965", "P 2.248 0.429 -1.222", "O 1.567 1.780 -1.276", "O 1.498 -0.692 -1.914", "O 2.640 0.040 0.237", "O -2.926 -1.579 0.599", "O -3.210 1.259 0.113", "O -1.162 -0.242 -1.561", "H -0.824 0.567 2.967", "H 1.206 -2.243 -1.293", "H -0.541 2.142 -3.692", "H 0.140 1.836 1.417", "H 0.327 1.900 -0.130", "H 1.584 1.216 3.397", "H 0.281 -3.491 -1.399", "H 0.206 -1.967 0.420", "H 3.264 -2.212 2.161", "H 4.190 -0.155 -2.060", "H 0.199 2.086 -2.321", "H -2.282 1.110 2.873", "H -2.549 -2.372 1.014", "H -3.224 -1.873 -0.277", "H -2.974 2.090 -0.330", "H -3.880 0.848 -0.457", "H -0.217 -0.518 -1.701", "H -1.198 0.625 -2.037"], "saddle 4": ["O 2.243 -0.913 0.501", "Zn 1.228 0.946 0.566", "O 3.065 2.007 0.884", "O 1.422 1.014 -1.525", "O -0.699 0.021 0.400", "Ga -1.076 -1.664 -0.813", "O 0.143 -2.467 0.435", "O -1.839 -3.323 -1.267", "O -0.099 -0.940 -2.277", "O -2.008 0.771 -3.065", "P -2.879 0.739 -1.709", "O -4.255 1.215 -2.025", "O -2.130 1.629 -0.667", "O -2.785 -0.720 -1.188", "O 0.106 -1.679 3.012", "O 0.990 0.831 2.673", "O 0.233 2.873 0.427", "H -0.785 -1.779 3.381", "H 3.813 1.649 0.377", "H 3.014 2.943 0.630", "H 0.875 0.251 -1.898", "H 1.045 1.820 -1.910", "H 0.209 -3.423 0.296", "H -2.625 -3.182 -1.813", "H -1.411 0.865 -0.048", "H 0.247 -1.615 -2.878", "H -1.213 0.173 -2.967", "H -1.028 -0.177 1.292", "H 1.519 -1.615 0.473", "H -0.623 2.756 -0.034", "H 2.746 -1.087 1.311", "H 0.669 -0.088 2.899", "H 1.825 0.949 3.153", "H 0.009 3.256 1.290", "H 0.054 -2.038 2.083"]}, "notes_on_the_results": {"doubts": ["Another path's highest level is nearly as low, and its barrier differs by over 10 kJ/mol. Which of the two is taken is uncertain."]}, "run_times": ["search by a learned potential (OrbMol-v2) plus a model of solvation (35 atoms): 990 s on 32 vCPUs (AMD EPYC).", "convergence of saddles, with the descents to their ends, by B3LYP-D4 in C-PCM water, in PySCF, 12 runs (35 atoms): 650 to 4,153 s each on 16 vCPUs (AMD EPYC, Intel Xeon).", "relaxation of the lowest candidates by B3LYP-D4 in C-PCM water, in PySCF, 9 runs (35 atoms): 533 to 1,397 s each on 16 vCPUs (AMD EPYC, Intel Xeon).", "search by a learned potential (OrbMol-v2) plus a model of solvation, 9 runs (11 to 35 atoms): 84 to 1,542 s each on 16 vCPUs (AMD EPYC, Intel Xeon).", "vibrations by B3LYP-D4 in C-PCM water, in PySCF, 16 runs (35 atoms): 1,335 to 2,209 s each on 32 vCPUs (AMD EPYC, Intel Xeon).", "def2-TZVPD single points in PySCF, in four functionals in SMD water, and in ωB97M-V also in C-PCM and a vacuum, 19 runs (35 atoms): 674 to 1,574 s each on 16 vCPUs (AMD EPYC, Intel Xeon).", "relaxation of the lowest candidates by B3LYP-D4 in C-PCM water, in PySCF, 2 runs (15 to 18 atoms): 276 to 332 s each on 8 vCPUs (AMD EPYC).", "vibrations by B3LYP-D4 in C-PCM water, in PySCF, 4 runs (15 to 18 atoms): 212 to 367 s each on 16 vCPUs (AMD EPYC).", "relaxation of the lowest candidates by B3LYP-D4 in C-PCM water, in PySCF, 4 runs (8 to 17 atoms): 66 to 276 s each on 4 vCPUs (AMD EPYC, Intel Xeon).", "def2-TZVPD single points in PySCF, in four functionals in SMD water, and in ωB97M-V also in C-PCM and a vacuum, 6 runs (8 to 18 atoms): 126 to 334 s each on 4 vCPUs (AMD EPYC, Intel Xeon).", "search by a learned potential (OrbMol-v2) plus a model of solvation (8 atoms): 161 s on 4 vCPUs (AMD EPYC).", "vibrations by B3LYP-D4 in C-PCM water, in PySCF, 2 runs (8 to 11 atoms): 79 to 200 s each on 4 vCPUs (AMD EPYC)."]}